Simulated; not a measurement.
{"formula": "Sr2GaNbO6", "space_group": "I4/m", "property": "quasiparticle band gap", "method": {"name": "G₀W₀ from r²SCAN, without phonons or spin–orbit coupling, but for the values that name the coupling", "program": "dft", "known_error": "In our tests on 47 oxides of early transition metals, G₀W₀ from r²SCAN was nearly always too wide: by 0.3 eV on average against ten band gaps, and by 1.2 against 37 edges of absorption. With Ti, V or Cr that is probably partly because our basis is incomplete."}, "notes": ["For the gap with spin–orbit coupling, each band edge is moved as the coupling moves it in r²SCAN.", "Excitons absorb light below this gap: by some tens of meV in a covalent semiconductor, by up to several tenths of an eV in an oxide, and by 1 to 4 eV where molecular ions or separate groups, such as NO₂⁻ or VO₄³⁻, hold them.", "The DFT code gives the quasiparticle levels, and our own scripts extrapolate them in plane waves and k-points and interpolate them onto a denser mesh of k-points.", "Coordinates of k are in the reciprocal axes of the conventional cell."], "values": {"band_gap_eV": 5.46, "gap_type": "direct, or nearly so", "valence_top_at": "Γ", "conduction_bottom_at": "Γ", "least_direct_gap_eV": 5.46, "numerical_error_eV": 0.07, "quasiparticle_weight_at_valence_top": 0.76, "quasiparticle_weight_at_conduction_bottom": 0.8, "gap_between_the_same_states_in_r²SCAN_eV": 3.9, "gap_between_the_same_states_with_bare_exchange_eV": 14.4, "band_gap_with_spin_orbit_eV": 5.42, "least_direct_gap_with_spin_orbit_eV": 5.42}, "measured": ["Measured: band gap 3.8 eV (powder, diffuse reflectance)."], "structure": {"cell": {"a": 5.562, "c": 7.929}, "sites": [["Sr", "4d", 0, 0.5, 0.25], ["Ga", "2a", 0, 0, 0], ["Nb", "2b", 0, 0, 0.5], ["O", "4e", 0, 0, 0.2501], ["O", "8h", 0.2218, 0.2779, 0]], "relaxed_in": "r²SCAN", "starting_structure": "a calculated one from the Materials Cloud three-dimensional crystals database, as copied in the data set Massive Atomic Diversity"}, "ground_state": {"method": "r²SCAN", "program": "dft", "energy_above_hull_meV_per_atom": 0, "band_gap_eV": 3.9, "magnetic_order": "none"}, "notes_on_the_results": {"notes": ["Other k-points, in another valley or along a flat band, lie so near an edge in energy that whether the gap is direct is too close to tell. Taken at face value, the valence band is about as high at a point near k = (0.17, 0.17, 0) as at Γ, and the conduction band is 0.01 eV higher at a point near k = (0.17, 0.17, 0) than at Γ.", "On 64 k-points, with the screening and the empty bands cut off at 100 eV, G₀W₀'s gap is an unconverged 5.22 eV. Extrapolating the mesh, from 16 and 64 points, changes that by 0.00 eV. Extrapolating the basis, by runs with harder PAW files and cutoffs of up to 260 eV on a coarser mesh, and by a remainder that is fitted to higher cutoffs in small cells, changes it by +0.24 eV. The numerical error is about ±0.07 eV, mostly from the basis."]}, "run_times": {"this_property": ["G₀W₀@r²SCAN quasiparticle energies with their ground state, 6 runs (10 atoms): from 8 s (4 k-points, 319 bands, 100 eV screening cutoff) to 41 s (4 k-points, 1,212 bands, 260 eV screening cutoff) on 4 vCPUs (AMD EPYC), summing to 2.1 min.", "r²SCAN single point with band energies (10 atoms, 4×4×4 k-mesh, bands at 7 k-points): 7 s on 4 vCPUs (AMD EPYC).", "r²SCAN+SOC single point with band energies (10 atoms, 4×4×4 k-mesh, with a search for the band edges over many further k-points): 8 s on 16 vCPUs (AMD EPYC).", "Together these used 11 vCPU-minutes."]}}